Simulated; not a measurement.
{"formula": "LiVO(PO4)·2H2O", "space_group": "Cmce", "property": "Bader charges", "method": {"name": "r²SCAN+U (U = 1 eV on V), with Bader's analysis of the density", "program": "our DFT code", "known_error": "In our tests on over 100 crystals, our DFT code's and VASP's mean charges of an element differed by 0.01 e in the median, and by about 0.3 e at most, in perchlorates, where our DFT code's match a calculation with all the electrons."}, "notes": ["Sites are numbered by element in the order of the structure's list, and are given only where an element's atoms differ by 0.05 e or more.", "A Bader charge is not an oxidation state: in a salt it's usually smaller, and in an alloy it also counts how the atoms share the space.", "Our own script averages the atoms' charges, and gives any maximum of the density on a bond between two like atoms of a non-metal or metalloid to those atoms.", "The remaining notes are on the crystal's structure and ground state.", "r²SCAN+U can choose the wrong magnetic order, or give one to a crystal that really has none.", "A U can give moments to a compound with one d electron that really has none, as it does the metal SrVO₃, and VO₂, whose ions really pair."], "caution": "The crystal's structure or ground state is in some doubt; see the notes after the results.", "structure": {"cell": {"a": 8.984, "b": 8.997, "c": 12.684}, "sites": [["Li", "8f", 0, 0.1211, 0.0662], ["V", "8f", 0, 0.1206, 0.7092], ["H", "16g", 0.0835, 0.1472, 0.4632], ["H", "16g", 0.2278, 0.0177, 0.939], ["P", "8e", 0.25, 0.1262, 0.25], ["O", "8d", 0.1638, 0, 0], ["O", "8f", 0, 0.1056, 0.8337], ["O", "8f", 0, 0.1675, 0.5096], ["O", "16g", 0.1485, 0.2202, 0.1794], ["O", "16g", 0.1574, 0.0293, 0.327]], "relaxed_in": "r²SCAN+U (U = 1 eV on V)", "starting_structure": "a measured one from the Crystallography Open Database"}, "values": {"mean_charges_e": {"Li": 0.91, "V": 2.16, "H": 0.62, "P": 3.88, "O": -1.35}, "charges_of_unlike_sites_e": {"O1": -1.3, "O2": -0.85, "O3": -1.23, "O4": -1.52, "O5": -1.51}, "mean_basin_volumes_Å3": {"Li": 3.0, "V": 7.6, "H": 2.0, "P": 2.7, "O": 15.2}}, "ground_state": {"method": "r²SCAN+U", "program": "our DFT code", "energy_above_hull_meV_per_atom": 16, "magnetic_order": "ferromagnetic", "kind_of_order_is_decided_in_this_method": false}, "notes_on_the_results": {"notes": ["The remaining notes are on the crystal's structure and ground state.", "The magnetic order is undecided, since the lowest states are too close to rank with confidence.", "The gap depends on the order: in r²SCAN+U and on the same k-points, another state, with opposed spins and no net moment, has a gap that is 0.28 eV wider."]}, "run_times": {"this_property": ["Our DFT code, r²SCAN+U single point with Bader charges (56 atoms, 72 k-points, spin-polarised): 78 s on 16 vCPUs (AMD EPYC)."]}}